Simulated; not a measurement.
{"formula": "Rb2Tl2PtO6", "space_group": "C2/m", "property": "electric field gradients and quadrupole couplings", "method": {"name": "r²SCAN", "program": "dft", "known_error": "In our tests on 74 crystals, 83 quadrupole couplings of various elements lay typically 10% from the measured ones, and within 25% four times in five, though small ones can be far off."}, "notes": ["The gradients are for atoms at rest. Vzz is the tensor's principal value of largest size. A coupling is the size of eQVzz/h, for the isotope's tabulated quadrupole moment Q (Stone, IAEA, INDC(NDS)-0833, 2021). A site's number counts its element's sites in the structure's order.", "Spin–orbit coupling is left out, which can move the gradients at and beside Tl and Pt. In our tests it moved some heavy elements' by next to nothing, and Bi's in Bi₂Se₃ by over half.", "We haven't compared a gradient at Tl with measurement, so the known error doesn't cover it.", "The remaining notes are on the crystal's structure and ground state.", "In our tests on compounds of Rh, Ir, Pd, Pt or Au with oxygen or a halogen, the gap in r²SCAN was typically 30 to 50% narrower than HSE06's, which may itself be too wide."], "values": {"sites": {"Rb": {"Vzz_1e21_V_per_m2": -9.82, "asymmetry": 0.14, "Vzz_axis": "at 45° to its shortest bond (to O)", "isotope": "87Rb", "quadrupole_coupling_size_MHz": 31.7, "highest_NQR_line_MHz": 15.9}, "Tl": {"Vzz_1e21_V_per_m2": 22.7, "asymmetry": 0.03}, "Pt": {"Vzz_1e21_V_per_m2": null}, "O1": {"Vzz_1e21_V_per_m2": 8.25, "asymmetry": 0.46, "isotope": "17O", "quadrupole_coupling_size_MHz": 5.1, "highest_NQR_line_MHz": 1.47}, "O2": {"Vzz_1e21_V_per_m2": 8.14, "asymmetry": 0.59, "isotope": "17O", "quadrupole_coupling_size_MHz": 5.04, "highest_NQR_line_MHz": 1.43}}}, "structure": {"cell": {"a": 5.859, "b": 9.963, "c": 6.724, "beta": 107.17}, "sites": [["Rb", "4g", 0, 0.1701, 0], ["Tl", "4h", 0, 0.3349, 0.5], ["Pt", "2c", 0, 0, 0.5], ["O", "4i", 0.2352, 0, 0.3332], ["O", "8j", 0.204, 0.1483, 0.6684]], "relaxed_in": "r²SCAN", "starting_structure": "a guess, made by putting other elements into another crystal's structure, and relaxing or resizing it with learned potentials"}, "ground_state": {"method": "r²SCAN", "program": "dft", "energy_above_hull_meV_per_atom": 0, "magnetic_order": "none"}, "notes_on_the_results": {"notes": ["In 10²¹ V/m², Vzz comes out as −2.13 (asymmetry 0.13) at Pt. That isn't given as a value, since it's what is left of large parts that cancel, on which our codes have disagreed."]}, "run_times": {"this_property": ["r²SCAN single point with electric field gradients (11 atoms, 192 k-points): 16 s on 4 vCPUs (Intel Xeon)."]}}